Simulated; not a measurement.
{"fragment": "NbCl2", "formula": "NbCl2", "face": "NbSi₂(10-12)", "about": "Part of a network of reactions for the thermal atomic layer deposition of NbSi2 on itself. The slab was cut from the crystal at rev-vdW-DF2's lattice (a = 4.810, c = 6.607 Å), and is 7.6 Å thick, with its lowest 52% of atoms held and Si outermost. In rev-vdW-DF2 it had the lowest surface energy, by only 1 to 3%, of 24 endings of 6 low-index faces that aren't polar, each in its smallest cell, at chemical potentials midway between those of the film's equilibria with its two neighbouring solids. In rev-vdW-DF2's tests of this slab with Cl, CO and an adatom, a finer k-mesh than the energies' moved an energy of adsorption by up to 0.006 eV (0.5%), a wider cell (where the site was the same) by 0.01 eV (1.0%), and more held layers by 0.03 eV (2.5%), where the percentages are of those energies' mean size.", "method": "Plane-wave PAW DFT. rev-vdW-DF2 made the structures and vibrations, from starts that learned potentials proposed, and r²SCAN+rVV10, optB88-vdW and RPBE are single points on those structures. optB88-vdW is close kin to rev-vdW-DF2, so their agreement shows little, and RPBE has no dispersion, so it binds large fragments too weakly. A star marks what is adsorbed. Each fragment is alone in its cell on a clean face, where a film that grows is crowded and rough. Energies are electronic, with no zero-point energy unless they say so. The slab is Nb27Si60, with its lowest 45 atoms held, in a cell of 1.53 nm² by 25 Å, with a dipole correction. Its k-mesh is 2×2 shifted for structures and 3×3 shifted for energies, which are extrapolated from a Gaussian smearing of 0.2 eV. Each energy had a search for lower electronic states. rev-vdW-DF2's also tested for a magnet, and the other methods have spin only where it found one. Free molecules and solids were relaxed in rev-vdW-DF2 too, in cells and meshes of their own, and each method has one cutoff for them and the slab. Atoms count as bonded within 1.22 times the sum of their covalent radii plus 0.1 Å, and hollows of different stacking aren't told apart. Wavenumbers are with the slab held still, so by the reduced mass the stretch of a bond to one of its atoms is too low, by up to about half where that atom is much the lighter.", "search": "The learned potential PET-MAD relaxed 112 starts, which were made by docking it at random sites. It then tried 64 changes to the lowest. Another learned potential relaxed 144 more starts. DFT relaxed 5 of the proposed structures.", "known_errors": ["Against 9 binding energies of H, O and small molecules on Ru, Rh and Ir, derived from measurements, the mean absolute error was 0.33 eV (29% of the mean size) in rev-vdW-DF2, 0.49 (43%) in r²SCAN+rVV10, 0.33 (29%) in optB88-vdW and 0.29 (25%) in RPBE. In rev-vdW-DF2, all of them were too strong. RPBE's error is mostly that of NH₃ and two alkanes, which it binds too weakly or not at all. In rev-vdW-DF2, 7 differences between them of over 0.2 eV (0.61 on average) were 25% off, and 100% had the right sign. So rev-vdW-DF2 missed our pass mark (0.2 eV and 25%, with differences under 50% off and 85% right in sign). Trends between faces are barely tested. No measured case had a halogen, a precursor or a large ligand, or was on Mo or a compound.", "In all 26 whole reactions that were checked against tabulated enthalpies (of metal halides, carbonyls and RuO₄), all four methods put the way from the gaseous precursor to the film too far uphill, by a mean 1.6 to 1.9 eV a molecule (47% to 57% of the mean size). Their spread doesn't show this error, and how it's shared among the steps is unknown.", "A random 75 early fragments were searched again, about three times as hard and from another seed. In rev-vdW-DF2 that found a state over 0.1 eV lower (3% of a mean formation energy) in 6 of them, by at most 0.8 eV. The larger ones among them had had about 50 to 65 starts on PET-MAD, where later ones have 112."], "first_starts_that_became_something_else_on_PET-MAD": {"NbCl* + Cl*": 7}, "formation_energy_eV": {"reaction": "Nb(solid) + 2 HCl(g) → NbCl2* + H2(g)", "rev-vdW-DF2": -3.26, "r²SCAN+rVV10": -3.44, "optB88-vdW": -3.33, "RPBE": -2.26, "range": "1.18 eV, 38% of their mean size (0.18 eV without RPBE)", "signs": "agree"}, "in_rev-vdW-DF2": {"bonded": "Nb to 3 Nb and 3 Si; Cl to 2 Nb; Cl to 1 Nb", "bonds_to_the_slab_Å": {"Nb1–Si(s)": [2.51, 2.53, 2.63], "Nb1–Nb(s)": [2.81, 2.99, 3.11], "Cl2–Nb(s)": [2.6, 2.71], "Cl3–Nb(s)": [2.68]}, "own_bonds_Å": {"Nb1–Cl2": 2.56, "Nb1–Cl3": 2.49}, "bader_charge_e": -0.32, "bader_charges_e": {"Nb1": 0.96, "Cl2": -0.66, "Cl3": -0.63}, "work_function_eV": {"clean": 4.98, "with_it": 4.84}, "d_band_centre_of_the_bonded_atoms_when_clean_eV": 0.61, "largest_move_of_a_slab_atom_Å": 1.6, "wavenumbers_cm-1": "103 114 147 150 157 185 195 257 281", "poses_and_their_eV_above_it_on_the_structures_mesh": [["Nb to 3 Nb and 3 Si; Cl to 2 Nb; Cl to 1 Nb", 0.0], ["Nb to 2 Nb and 4 Si; Cl to 1 Nb", 0.01], ["Nb to 2 Nb and 5 Si; Cl to 1 Nb", 0.04], ["Nb to 2 Nb and 5 Si; Cl to 1 Nb", 0.1], ["Nb to 3 Nb and 3 Si; Cl to 1 Nb (×2)", 0.12]], "structure_Å": "Nb1 0.00 0.00 0.39; Cl2 -0.23 2.52 0.75; Cl3 1.93 -0.37 1.92; Si(s) 0.48 -0.61 -2.02; Nb(s) 1.35 1.87 -1.22; Nb(s) -1.92 -1.81 -1.25; Nb(s) 2.64 -1.00 -0.59; Si(s) -2.58 0.33 -0.02; Si(s) 0.24 -2.48 0.10; Nb(s) -1.69 2.94 -1.49"}, "notes_on_the_results": {"doubts": ["It moves an atom of the slab by 1.6 Å, so it doesn't simply lie on the face as that was cut."]}, "run_times": ["a search for a fragment's poses with the learned potential PET-MAD (90 atoms): 656 s on 16 vCPUs (AMD EPYC).", "relaxations with a learned potential, and not DFT (90 atoms): 30 s on one shared H100.", "rev-vdW-DF2 relaxation of a slab, 6 runs (87 to 90 atoms): 33 to 203 s each on 16 vCPUs (AMD EPYC).", "rev-vdW-DF2 single point on a slab, with a search for lower electronic states, 4 runs (87 to 90 atoms): 16 to 312 s each on 16 vCPUs (AMD EPYC).", "r²SCAN+rVV10 single point on a slab, with a search for lower electronic states, 2 runs (87 to 90 atoms): 89 to 179 s each on 16 vCPUs (AMD EPYC).", "optB88-vdW single point on a slab, with a search for lower electronic states, 2 runs (87 to 90 atoms): 48 to 70 s each on 16 vCPUs (AMD EPYC).", "RPBE single point on a slab, with a search for lower electronic states, 2 runs (87 to 90 atoms): 24 to 42 s each on 16 vCPUs (AMD EPYC).", "rev-vdW-DF2 force constants of an adsorbate by finite differences in the DFT code (90 atoms): 273 s on 16 vCPUs (AMD EPYC)."]}